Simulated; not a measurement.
{"formula": "Ti5TaCo4", "space_group": "P4/mmm", "property": "magnetic moments under pressure", "method": {"name": "r²SCAN, from cells of slightly less and more volume with the shape and atoms relaxed, at 0 K", "program": "dft", "known_error": "In our tests of r²SCAN on three strongly magnetic metals, the net moment's fall with pressure was within 12% of the measured one in two of them, but three times too small in YFe₂, and in 29 crystals whose d ln m/d ln V was 1 or more, another meta-GGA found no magnetic order in half, and typically differed by a factor of two in the rest."}, "notes": ["The values leave out spin–orbit coupling.", "The remaining notes are on the crystal's structure and ground state.", "r²SCAN puts the magnetic metals Cr, Fe and Co too low in energy beside many of their compounds, so one that has been made can seem unstable, most of all where that element is among its competing phases.", "r²SCAN can give a metal moments that are too large, or that the real one lacks, and can choose the wrong order."], "caution": "The crystal's structure or ground state is in some doubt; see the notes after the results.", "values": {"log_moment_slope_with_log_volume": 1.98, "hydrostatic_bulk_modulus_GPa": 159}, "structure": {"cell": {"a": 2.986, "c": 15.916}, "sites": [["Ti", "1a", 0, 0, 0], ["Ti", "2g", 0, 0, 0.1879], ["Ti", "2g", 0, 0, 0.3766], ["Ta", "1d", 0.5, 0.5, 0.5], ["Co", "2h", 0.5, 0.5, 0.0937], ["Co", "2h", 0.5, 0.5, 0.282]], "relaxed_in": "r²SCAN", "starting_structure": "a calculated one from the Alexandria database"}, "ground_state": {"method": "r²SCAN", "program": "dft", "energy_above_hull_meV_per_atom": 17, "magnetic_order": "ferromagnetic", "kind_of_order_is_decided_in_this_method": false}, "notes_on_the_results": {"notes": ["With 2% less and more volume (steps of 0.02 in ln V), and the shape and atoms relaxed, in the same magnetic order, the pressure changes by +3.30 and −3.04 GPa, which is a bulk modulus of 159 GPa. Each 1% of volume changes a by 0.31% and c by 0.39%.", "The integral of the spin density's size, which is 0.79 μB per atom, changes by −3.99% when squeezed and by +3.92% when stretched, so d ln m/d ln V is 1.98. The net moment changes by −0.012 and +0.015 μB per formula unit.", "The remaining notes are on the crystal's structure and ground state.", "The magnetic order is undecided, since the lowest states are too close to rank with confidence."]}, "run_times": {"this_property": ["r²SCAN relaxation in a fixed cell, 5 runs (10 atoms, 676 k-points, spin-polarised): from 17 s (1 step) to 32 s (4 steps) on 16 vCPUs (AMD EPYC), summing to 1.9 min."]}}